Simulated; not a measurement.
{"formula": "TlSmTe2", "space_group": "R-3m", "property": "orbital make-up of the electronic states", "method": {"name": "r²SCAN+rVV10, with Löwdin's projections of the states", "program": "our DFT code", "known_error": "In our tests on 61 crystals, our DFT code and VASP agreed within 0.05 eV on a centre and 1 point on a share nine times in ten, but another choice of orbitals often changes a share by 10 to 60% of itself, and typically moves a centre by 0.1 eV, or by 0.3 for an early metal's d and 0.7 for a metal's p."}, "notes": ["Our DFT code projects the states on free atoms' orbitals, made orthogonal by Löwdin's method, and our own script averages over energy, so counts and shares are approximate.", "A shell's centre is the mean energy of the middle 80% of its filled states, over all its element's atoms, and its marks are the means around their 10% and 90% points. Its count includes its share of the bonds, so a formally empty shell has one too.", "Energies are from the valence-band top, and states are counted down to −17 eV. A shell may have gaps between its marks, so its centre is a mean and needn't be a level. Weight in a distant band can pull a mark far out, and the centre too.", "The shares of the highest filled and the lowest empty state are means over any states that are degenerate with them. Those within 0.3 eV can differ, since a flatter band nearby can outweigh that state.", "The rest of the states lies in shells that aren't named, such as most elements' outer s, or in no orbital, as between the atoms. Most metals' empty p shells aren't projected on, so their neighbours' counts and shares take in part of that weight.", "The d shell of Sm is wide enough to take in part of the neighbours' states, so its weight in the filled states can be too high.", "These states are calculated without spin–orbit coupling, which would split Te 5p and Tl 6p.", "The remaining notes are on the crystal's structure and ground state.", "Sm is calculated as trivalent, with its 4f electrons held in the core, so their moment and levels are left out. Its PAW file is pslibrary's, regenerated with an added f projector that was set by agreement with VASP.", "Without spin–orbit coupling, a narrow gap in r²SCAN+rVV10 of a compound of Sb, Te, Hg or Tl can be too wide as well as too narrow.", "With spin–orbit coupling a gap in r²SCAN+rVV10 is usually too narrow, so it needn't be nearer the real one than the gap without.", "The ground state's values with spin–orbit coupling are our DFT code's without it, plus the changes that VASP finds in r²SCAN, since our DFT code can't add it with our PAW files that hold 4f electrons in the core."], "caution": "The crystal's structure or ground state is in some doubt; see the notes after the results.", "structure": {"cell": {"a": 4.476, "c": 24.247}, "sites": [["Tl", "3a", 0, 0, 0], ["Sm", "3b", 0, 0, 0.5], ["Te", "6c", 0, 0, 0.2401]], "relaxed_in": "r²SCAN+rVV10", "starting_structure": "a calculated one from the Materials Project"}, "values": {"filled_shells": {"Tl 6s": {"electrons_per_atom": 1.9, "centre_eV": -5.36, "lower_mark_eV": -6.5, "upper_mark_eV": -1.7}, "Tl 6p": {"electrons_per_atom": 1.0, "centre_eV": null, "lower_mark_eV": null, "upper_mark_eV": -2.1}, "Sm 5d": {"electrons_per_atom": 1.9, "centre_eV": null, "lower_mark_eV": null, "upper_mark_eV": -1.7}, "Te 5s": {"electrons_per_atom": 1.7, "centre_eV": -11.16, "lower_mark_eV": -11.9, "upper_mark_eV": -10.0}, "Te 5p": {"electrons_per_atom": 4.5, "centre_eV": -2.64, "lower_mark_eV": -4.4, "upper_mark_eV": -1.5}}, "shares_within_0.3_eV_of_the_valence_band_top_percent": {"Te 5p": 72, "Tl 6s": 22, "Sm 5d": 2, "Tl 6p": 2, "Te 5s": 1, "the rest": 1}, "shares_within_0.3_eV_of_the_conduction_band_bottom_percent": {"Sm 5d": 80, "Te 5p": 10, "Tl 6p": 1, "Te 5s": 1, "the rest": 8}, "shares_of_the_highest_filled_state_percent": {"Te 5p": 75, "Tl 6s": 24, "Te 5s": 1, "the rest": 1}, "shares_of_the_lowest_empty_state_percent": {"Sm 5d": 80, "Te 5p": 9, "Te 5s": 1, "Tl 6s": 1, "the rest": 9}}, "ground_state": {"method": "r²SCAN+rVV10", "program": "our DFT code", "energy_above_hull_meV_per_atom": 0, "magnetic_order_without_4f_moments": "none"}, "notes_on_the_results": {"notes": ["Part of Tl 6p lies far down, among the s bands, which pull its lower mark down to −11.2 eV, and can pull its centre too, which comes out at −4.61 eV, so neither is given as a value.", "Part of Sm 5d lies far down, among the s bands, which pull its lower mark down to −9.2 eV, and can pull its centre too, which comes out at −3.15 eV, so neither is given as a value.", "The remaining notes are on the crystal's structure and ground state.", "The ground state's band edges weren't searched for again with spin–orbit coupling, so its gap with that may be too wide."]}, "run_times": {"this_property": ["Our DFT code, r²SCAN+rVV10 single point with density of states (4 atoms, 8×8×8 k-mesh, 15×15×15 k-mesh for the density of states): 13 s on 16 vCPUs (AMD EPYC)."]}}